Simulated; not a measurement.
{"formula": "Tl2AgAl3F12", "space_group": "R-3m", "property": "Bader charges", "method": {"name": "r²SCAN, with Bader's analysis of the density", "program": "our DFT code", "known_error": "In our tests on over 100 crystals, our DFT code's and VASP's mean charges of an element differed by 0.01 e in the median, and by about 0.3 e at most, in perchlorates, where our DFT code's match a calculation with all the electrons."}, "notes": ["A Bader charge is not an oxidation state: in a salt it's usually smaller, and in an alloy it also counts how the atoms share the space.", "Our own script averages the atoms' charges, and gives any maximum of the density on a bond between two like atoms of a non-metal or metalloid to those atoms.", "The values leave out spin–orbit coupling.", "The remaining notes are on the crystal's structure and ground state.", "r²SCAN puts Cu's and Ag's filled d levels too high, so such a compound's gap is typically 1 to 2 eV too narrow, and can close.", "With spin–orbit coupling a gap in r²SCAN is usually too narrow, so it needn't be nearer the real one than the gap without."], "values": {"mean_charges_e": {"Tl": 0.91, "Ag": 0.81, "Al": 2.64, "F": -0.88}, "mean_basin_volumes_Å3": {"Tl": 30.4, "Ag": 18.6, "Al": 3.0, "F": 13.5}}, "structure": {"cell": {"a": 7.014, "c": 17.598}, "sites": [["Tl", "6c", 0, 0, 0.3723], ["Ag", "3a", 0, 0, 0], ["Al", "9d", 0.5, 0, 0.5], ["F", "18h", 0.1239, 0.8761, 0.1594], ["F", "18h", 0.1537, 0.8463, 0.7331]], "relaxed_in": "r²SCAN", "starting_structure": "a calculated one from the Alexandria database"}, "ground_state": {"method": "r²SCAN", "program": "our DFT code", "energy_above_hull_meV_per_atom": 0, "magnetic_order": "none"}, "run_times": {"this_property": ["Our DFT code, r²SCAN single point with Bader charges (18 atoms, 196 k-points): 25 s on 4 vCPUs (Intel Xeon)."]}}